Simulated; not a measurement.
{"formula": "ScZr2In", "space_group": "P4/mmm", "property": "magnetic ground state among collinear orders", "method": {"name": "r²SCAN", "program": "dft", "known_error": "On metals with no moment on V to Ni or in an f shell in our tests, it told rightly whether a magnet has a net moment or is an antiferromagnet in 4 of 7, gave moments to 7 of 18 that have no magnetic order, and made weak magnets' moments several times too large. Its competing phases and elements may have used any of our builds. Put on one zero, their energies agreed within 0.13 meV per atom in nine of ten, but about one magnetic run in fifty ended in another state."}, "notes": ["The moments are spins alone, and a site's is that within a sphere whose radius is about 0.4 of its atom's shortest bond."], "caution": "Some of these results are doubtful; see the notes after them.", "structure": {"cell": {"a": 4.443, "c": 4.551}, "sites": [["Sc", "1a", 0, 0, 0], ["Zr", "2e", 0, 0.5, 0.5], ["In", "1c", 0.5, 0.5, 0]], "relaxed_in": "r²SCAN", "starting_structure": "a calculated one from the Alexandria database"}, "values": {"magnetic_order": "antiferromagnetic", "kind_of_order_is_decided_in_this_method": true, "net_moment_μB_per_formula_unit": 0.0, "site_moments_μB": {"Zr": [0.4, -0.4]}, "list_of_orders": [{"order": "the ground state's order (spins opposed in all of the Zr–Zr pairs at 3.14 Å)", "energy_meV_per_magnetic_atom": -9.1}, {"order": "spins opposed in all of the Sc–Sc pairs at 4.53 Å (0.2 μB on Sc and no moment on Zr)", "energy_meV_per_magnetic_atom": -1.2}, {"order": "no moments", "energy_meV_per_magnetic_atom": 0}]}, "ground_state": {"method": "r²SCAN", "program": "dft", "energy_above_hull_meV_per_atom": 40}, "notes_on_the_results": {"notes": ["By their coarse meshes of k-points, the list's energies can be several meV off.", "Another structure of this formula, one from Alexandria in space group I4/mmm, lies 5 meV per atom below the crystal.", "Spins are opposed in all of the Zr–Zr pairs at 3.14 Å and in none at 4.44 Å. DFT often gives a metal weak moments that the real one lacks, so this one's may not be real.", "This is the lowest state found from nine collinear starts. The list's distances and energies, per Zr, are from rougher runs with fewer k-points, on the structure relaxed from parallel spins. With the two compared states relaxed and with the full k-points, this state lies 9.7 meV per Zr below the state without moments."]}}